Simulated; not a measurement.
{"film": "amorphous In–Zn oxide (In:Zn = 5:1)", "defect": "an oxygen vacancy", "method": "Plane-wave PAW DFT in VASP 6.6.1, with the potentials In_d, Ga_d_GW, Zn, O and H, at 450 eV, in a periodic amorphous cell of about 72 metal atoms, made self-consistent at the one k-point (¼, ¼, ¼). Each run begins with a rough one in PBEsol, which in a charged cell gives a BRMIX warning, as it starts from neutral atoms. Every run is a single point at a structure that r²SCAN relaxed in our DFT code, in a cell that a learned potential had quenched. A defect's structure is a minimum from a search about one site. It needn't be the lowest there, nor its charge the stable one. The cell has one defect for about 100 O, and a uniform background cancels any charge. Its O are matched to the perfect film's by the least movement, which also names any vacant site, and a distance from the defect is from the nearest of that site and its H. The O K edge is the absorption of X-rays by one O's 1s electron, in the dipole approximation, as the mean of three polarisations. The cell is made self-consistent, without spin, with a whole 1s electron or half of one taken from that O and from the cell, in the meta-GGA r²SCAN or LAK. With that density held, the empty levels are found at four special k-points. A line's energy is its level, plus the cost in total energy of the whole hole in the same functional, plus one constant for each method, which puts crystalline ZnO's highest peak at 537.6 eV, the median of seven published spectra, which span 1.1 eV. Lines are Gaussians, 1 eV wide at half height, and there are no vibrations or excitations of a second electron. Everything is for 528 to 548 eV. The edge is where the cross-section first reaches 0.25 Mb, the mean energy is weighted by it, and a peak is a maximum that stands out by 3% of the highest. An initial-state shift is the depth of r²SCAN's 1s level with no hole, less the mean in the perfect cell. For that, the levels of the half of the atoms that lie furthest from the defect are aligned with the perfect cell's. The O is the hydroxyl's, or at a vacancy the one within 4 Å whose level the vacancy changes most, up or down. It's compared with the O at the same site of the perfect film. A film's spectrum would be the mean over all its O. The initial-state shifts aren't corrected for the charged defect's periodic images or background. In, Ga and Zn count as bonded to O within 2.65, 2.35 and 2.5 Å, and to H within 2.45, 2.2 and 2.25, and H to O within 1.3.", "film's_making": "The film is modelled by 7 cubic, periodic and stoichiometric cells of 174 atoms, with no surface and no hydrogen of their own. A learned potential cooled each from a melt, at 30 K/ps from 1,900 to 700 K, at no pressure. Most compositions were cooled more slowly, but those like this one then tend to crystallise. 1 more of this film's cells was dropped for beginning to crystallise. r²SCAN relaxed the cells to zero pressure, though a cube keeps a shear stress of about 1 GPa, and aged them: it put a vacancy (neutral, and +2) or a proton at each O, or a hydride beside each metal atom, relaxed, undid that and relaxed again, and kept any form that was over 0.04 eV lower with no O–O or metal–metal bond. A wider search can still find lower ones. A sputtered or ALD film isn't made so, and its structure may differ.", "known_errors": "At three sites in r²SCAN with a whole hole, a 3×3×3 mesh in place of the four k-points changed the cross-section by 1% on average, and moved the edge and peaks by at most 0.1 eV, though a faint peak can come or go. No larger cell was tried, and no second code has repeated a spectrum.", "lab_check": "Six measured peaks of crystalline β-Ga₂O₃, In₂O₃ and Mg(OH)₂ were compared with our nearest ones. On the scale that we had fixed beforehand, from the highest peaks of ZnO and MgO, r²SCAN's with a whole hole were 1.0 eV off on average, or 30% of the peaks' spacing, which misses our bar of 15%. That matched different peaks of MgO, so after seeing the spectra we set the scale here on ZnO alone. On it the miss is 0.5 eV (15%) with a whole hole in either functional, which is no fresh test. Half a hole does as well on the oxides, but gives no separate first peak in the hydroxide. The heights weren't checked, and we found no measured spectrum of a film like these or of a defect.", "series": "O K edges: oxygen vacancies in amorphous In–Zn oxide (In:Zn = 5:1)", "cell": {"name": "cell 4, site 96, from a later search", "atoms_with_no_defect": "In60 Zn12 O102", "side_Å": 13.25, "film's_density_g/cm³": 6.63}, "charge": "+2", "metals_about_the_vacant_site_in_the_perfect_film": "In4", "atoms_within_4_Å_of_the_defect_or_described_below,_by_their_numbers_in_this_cell,_xyz_in_Å": "the vacant site: 0.00 0.00 0.00; O 153: 1.21 1.58 -0.65; O 171: -0.74 0.44 2.07; In 39: -0.79 2.12 0.58; O 144: -2.01 1.31 -0.97; In 53: -1.60 -1.44 1.61; In 30: -1.79 -0.52 -1.95; In 38: 2.72 0.68 0.44; O 77: -2.44 -1.71 -0.33; O 164: -0.50 -2.22 -2.34; O 119: -0.49 0.57 -3.21; O 122: -0.61 -3.20 0.88; In 50: 1.48 1.24 -2.83; O 146: 3.11 -1.31 0.78; O 108: 2.27 1.10 2.48; O 84: 2.43 -0.73 -2.49; In 55: 0.95 -0.03 3.55; Zn 71: -1.23 2.52 -2.44; O 132: -0.60 3.70 -0.92; O 124: 0.45 3.50 1.67", "O": "atom 171", "is": "the most changed O within 4 Å", "neighbours_(and_how_many_O_each_metal_has)": "In at 2.11 Å (5 O), In at 2.25 Å (6 O), In at 2.30 Å (5 O), In at 2.34 Å (6 O)", "from_the_defect_Å": 2.25, "in_the_perfect_film": "In at 2.11 Å (6 O), In at 2.11 Å (5 O), In at 2.22 Å (5 O), In at 2.46 Å (6 O)", "moved_from_there_Å": 0.41, "initial-state_shift_in_r²SCAN_eV": 1.08, "of_which_the_change_from_the_perfect_film_eV": 0.67, "absorption_in_the_perfect_film": {"cross-section_in_Mb_at_every_0.5_eV_from_528_eV": {"r²SCAN, whole hole": "0.00 0.00 0.00 0.00 0.01 0.04 0.12 0.34 0.72 1.03 1.08 0.93 0.83 0.69 0.51 0.41 0.48 0.57 0.56 0.57 0.59 0.63 0.71 0.73 0.76 0.71 0.54 0.40 0.35 0.34 0.33 0.32 0.30 0.27 0.28 0.31 0.32 0.29 0.27 0.27 0.27", "r²SCAN, half a hole": "0.00 0.00 0.00 0.01 0.03 0.08 0.20 0.43 0.74 1.04 1.13 1.09 1.01 0.80 0.58 0.56 0.64 0.64 0.65 0.66 0.68 0.79 0.84 0.89 0.97 0.87 0.67 0.52 0.45 0.41 0.40 0.39 0.35 0.34 0.37 0.37 0.34 0.31 0.30 0.30 0.29", "LAK, whole hole": "0.00 0.00 0.00 0.00 0.01 0.04 0.13 0.36 0.74 1.01 1.02 0.88 0.81 0.69 0.50 0.41 0.47 0.56 0.55 0.55 0.56 0.60 0.68 0.70 0.71 0.68 0.52 0.38 0.34 0.34 0.33 0.32 0.30 0.27 0.28 0.31 0.31 0.28 0.27 0.27 0.27"}, "peaks_in_eV_(and_Mb)": {"r²SCAN, whole hole": "532.8 (1.10), 540.1 (0.76), 545.8 (0.32)", "r²SCAN, half a hole": "532.9 (1.13), 540.0 (0.97), 545.3 (0.38)", "LAK, whole hole": "532.7 (1.05), 540.1 (0.72), 545.7 (0.32)"}, "edge_eV": {"r²SCAN, whole hole": 531.34, "r²SCAN, half a hole": 531.14, "LAK, whole hole": 531.32}, "mean_energy_eV": {"r²SCAN, whole hole": 538.01, "r²SCAN, half a hole": 538.07, "LAK, whole hole": 538.01}}, "absorption_with_the_defect": {"cross-section_in_Mb_at_every_0.5_eV_from_528_eV": {"r²SCAN, whole hole": "0.00 0.00 0.00 0.00 0.00 0.02 0.08 0.24 0.60 1.10 1.38 1.24 0.95 0.74 0.58 0.51 0.56 0.68 0.73 0.66 0.61 0.59 0.59 0.56 0.47 0.40 0.35 0.28 0.25 0.24 0.24 0.21 0.19 0.21 0.27 0.31 0.31 0.30 0.31 0.35 0.39", "r²SCAN, half a hole": "0.00 0.00 0.00 0.00 0.01 0.04 0.13 0.32 0.64 1.06 1.36 1.37 1.23 0.96 0.71 0.66 0.76 0.87 0.86 0.83 0.79 0.79 0.80 0.72 0.63 0.54 0.43 0.35 0.31 0.30 0.26 0.22 0.23 0.28 0.32 0.33 0.31 0.32 0.35 0.38 0.42", "LAK, whole hole": "0.00 0.00 0.00 0.00 0.01 0.04 0.10 0.26 0.63 1.13 1.34 1.17 0.92 0.75 0.59 0.50 0.54 0.66 0.70 0.61 0.56 0.56 0.57 0.55 0.46 0.39 0.34 0.29 0.25 0.24 0.24 0.21 0.19 0.22 0.27 0.31 0.31 0.29 0.30 0.35 0.38"}, "peaks_in_eV_(and_Mb)": {"r²SCAN, whole hole": "533.0 (1.38), 536.9 (0.74)", "r²SCAN, half a hole": "533.2 (1.39), 536.6 (0.88)", "LAK, whole hole": "533.0 (1.34), 536.8 (0.71)"}, "edge_eV": {"r²SCAN, whole hole": 531.52, "r²SCAN, half a hole": 531.35, "LAK, whole hole": 531.49}, "mean_energy_eV": {"r²SCAN, whole hole": 537.6, "r²SCAN, half a hole": 537.63, "LAK, whole hole": 537.57}}, "change_from_the_perfect_film_eV": {"edge": {"r²SCAN, whole hole": 0.18, "r²SCAN, half a hole": 0.21, "LAK, whole hole": 0.17}, "mean energy": {"r²SCAN, whole hole": -0.4, "r²SCAN, half a hole": -0.44, "LAK, whole hole": -0.44}}, "run_times": ["r²SCAN ground state, with core levels and field gradients, in VASP, 2 runs (173 to 174 atoms): 573 to 609 s each on 16 vCPUs (Intel Xeon).", "r²SCAN single point with a core hole, and its absorption at that density, in VASP, 2 runs (173 to 174 atoms): 2,759 to 3,673 s each on 16 vCPUs (AMD EPYC, Intel Xeon).", "r²SCAN single point with half a core hole, and its absorption at that density, in VASP, 2 runs (173 to 174 atoms): 1,766 to 2,498 s each on 16 vCPUs (AMD EPYC, Intel Xeon).", "LAK single point with a core hole, and its absorption at that density, in VASP, 2 runs (173 to 174 atoms): 1,848 to 1,858 s each on 16 vCPUs (AMD EPYC, Intel Xeon).", "LAK ground state, with core levels and field gradients, in VASP, 2 runs (173 to 174 atoms): 756 to 790 s each on 16 vCPUs (Intel Xeon)."]}